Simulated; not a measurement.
{"material": "amorphous SiO₂/largely crystalline HfO₂ with an oxide layer of 50% Mg and 50% Th", "family": "dipole layers between amorphous silica and largely crystalline hafnia", "design": {"dopant": "Th", "codopant": "Mg", "share": 50}, "added_cations_1e14_per_cm2": {"Mg": 3.63, "Th": 3.63}, "method": "Learned potentials made this structure. NEP89 quenched the two films, and PET-MAD relaxed them, and then, with every mass set to 25 u, melted the middle of the stack at 5000 K, held it at 3200 K for 4.5 ps, cooled it to 1400 K in 9 ps and then to 100 K, and relaxed it. r²SCAN at 500 eV (PAW, Γ point, dipole correction) then relaxed it for up to 12 steps, towards 0.12 eV/Å. Atoms tagged 0 stayed where the potentials put them, and those tagged 2 moved as one body. The undoped stacks' and crystalline oxides' values were calculated beforehand in the DFT code, with the same PAW files. A threshold shift is the vacuum step of a blank, which is the same stack with a layer of HfO₂, less this stack's.", "check_against_measurements": "This method missed its check: for six elements, differences between mean shifts were 0.32 V off, where 0.25 was allowed and predicting no change gives 0.44. That supports a large change's direction, and not its size. The other quantities are unchecked. No measured shift was compared for Th.", "limits": "There is no silicon channel, gate metal or fixed charge, and the layer was put at the interface by hand. The potentials have no explicit long-range electrostatics. PET-MAD's energies favour large dipoles more than r²SCAN's do, so it probably exaggerates differences between layers. The slab's free faces can set its gap. The melt's height is fixed by an assumed volume for each oxide, which the added thickness mostly repeats.", "note": "This is one small glass. Its step scatters from glass to glass by 0.6 to 1.2 V, depending on the layer, so only the mean of many is a prediction. A state's shares are as the DFT code divides it among the atoms, and another division would give other shares.", "zero_of_the_shifts": "The blank only adds HfO₂ to HfO₂, which should shift nothing, yet its vacuum step lies 0.26 ± 0.05 V from that of the stack with no layer, for an unknown cause. So the zero of these shifts is unsure by about that much, and those from the blank were mostly more negative than the measured ones.", "threshold_shift_of_all_cells_V": {"mean": -0.279, "standard_error": 0.066, "cells": 128, "mean_from_the_stack_with_no_layer": -0.014}, "r2SCAN": {"vacuum_step_hafnia_less_silica_eV": -1.427, "slab_gap_eV": 3.742, "highest_filled_state_shares": {"O": 0.95, "Si": 0.04, "Hf": 0.0, "Th": 0.0, "Mg": 0.02}, "lowest_empty_state_shares": {"O": 0.46, "Si": 0.0, "Hf": 0.39, "Th": 0.13, "Mg": 0.02}, "threshold_shift_V": -0.262, "largest_force_left_eV_per_angstrom": 0.08, "dopants": {"Mg": {"effective_coordination_number": 3.77, "oxygen_bond_angstrom": 1.989, "share_of_its_oxygens_on_Si": 0.64, "share_of_its_oxygens_on_Hf": 0.29}, "Th": {"effective_coordination_number": 6.1, "oxygen_bond_angstrom": 2.373, "share_of_its_oxygens_on_Si": 0.21, "share_of_its_oxygens_on_Hf": 0.74}}, "Si_O_Si_bridges": 42, "oxygens_on_one_Si": 13, "O_O_bonds": 0}, "structure_from_the_learned_potentials": {"cell_angstrom": [10.5, 10.5, 29.0], "elements": "O O O O O O O O O Si O O Si Si O Si Si Si O O O O O O O Si O O O O O Si O O O O O O O O O O Si Si Si O Si O O O Si O O O Si Si O O Si Si Si O Si O Si Si O O Si O Si Si O Hf O O O O O O O Hf Hf O O O Hf Hf O Hf O O O Hf Hf O Hf O O O Hf O O O O O O Hf O O O O Hf O O Hf O Hf Hf O O O O Hf O Hf O O O O O Hf O Hf Hf O Hf Hf O Hf O Hf O O O Th Mg O O O O Mg O O Th O Th Mg O Th Mg O O O", "tags": "10010001001010111010110111011000110111100011001000000010111011111011000022212112122111212112221111111212121121222111112212211211122222122122212211111111111111111111", "positions_angstrom": [[4.742, 7.266, 12.994], [7.977, 2.748, 6.947], [0.426, 9.484, 7.529], [2.663, 9.28, 9.168], [2.584, 2.646, 5.819], [4.185, 0.449, 6.28], [9.515, 9.741, 5.342], [1.721, 5.776, 10.045], [2.039, 4.202, 7.846], [7.746, 1.691, 8.142], [0.332, 9.957, 12.622], [6.371, 1.012, 7.685], [2.4, 0.416, 9.38], [0.568, 9.525, 5.903], [6.974, 6.009, 15.319], [5.207, 4.795, 9.704], [1.329, 5.633, 11.599], [9.56, 9.828, 8.317], [8.814, 2.923, 11.664], [1.297, 8.131, 5.405], [8.456, 6.216, 10.192], [4.059, 0.476, 9.964], [8.597, 4.931, 5.705], [9.406, 8.087, 12.138], [7.456, 1.944, 9.726], [3.509, 1.91, 14.172], [0.085, 3.268, 6.317], [8.014, 5.644, 12.844], [5.448, 5.826, 10.952], [8.351, 9.051, 7.561], [9.152, 0.88, 8.147], [5.559, 10.349, 6.938], [9.474, 6.359, 18.794], [2.766, 8.38, 14.365], [2.138, 6.81, 7.581], [1.381, 0.955, 10.422], [9.797, 9.403, 9.882], [6.703, 3.761, 14.064], [1.471, 4.155, 12.255], [9.245, 4.48, 8.289], [2.243, 1.184, 7.972], [7.773, 6.522, 7.656], [8.489, 6.765, 11.72], [5.534, 7.292, 11.561], [9.147, 3.828, 6.781], [1.614, 5.299, 5.522], [6.564, 2.167, 13.836], [8.038, 7.598, 5.32], [1.598, 0.23, 5.57], [6.657, 4.666, 8.916], [1.607, 3.85, 6.327], [4.051, 5.562, 8.839], [10.165, 6.702, 6.685], [6.602, 9.758, 5.798], [7.874, 1.7, 11.255], [1.216, 6.734, 6.246], [3.206, 1.705, 12.631], [7.065, 7.69, 11.78], [4.265, 9.37, 9.481], [2.69, 1.112, 6.402], [7.727, 4.999, 14.306], [2.93, 0.741, 15.163], [9.671, 9.588, 11.51], [4.806, 8.428, 10.644], [3.301, 7.011, 13.67], [8.066, 5.465, 8.837], [4.68, 3.418, 10.215], [6.467, 1.819, 12.179], [8.619, 6.443, 6.284], [5.19, 9.317, 8.17], [2.451, 5.576, 8.594], [8.099, 9.102, 5.949], [5.684, 3.985, 21.863], [4.214, 7.485, 23.25], [2.918, 2.238, 23.625], [1.835, 5.927, 20.048], [5.36, 9.235, 23.676], [7.212, 5.641, 20.068], [4.432, 1.816, 18.93], [8.213, 3.986, 21.673], [6.928, 2.066, 20.087], [6.8, 5.735, 22.154], [1.55, 2.238, 22.15], [2.201, 0.582, 17.832], [1.872, 2.209, 19.992], [7.124, 7.8, 17.722], [1.551, 9.237, 22.148], [10.034, 3.853, 12.846], [0.112, 2.235, 23.677], [5.821, 9.343, 18.103], [7.104, 0.315, 17.89], [2.919, 9.24, 23.623], [2.917, 5.741, 23.624], [4.214, 0.485, 23.253], [0.565, 2.006, 18.213], [2.061, 8.26, 17.65], [5.954, 3.322, 18.906], [4.549, 4.757, 19.167], [9.302, 9.075, 19.337], [9.857, 0.408, 17.647], [8.367, 0.466, 19.402], [2.964, 7.487, 21.666], [1.712, 9.278, 20.054], [5.359, 5.734, 23.676], [6.837, 9.241, 19.995], [8.168, 5.738, 23.63], [8.865, 8.996, 15.582], [2.952, 9.37, 16.159], [0.434, 3.988, 21.864], [0.408, 6.721, 15.693], [0.435, 7.487, 21.863], [0.112, 9.237, 23.676], [9.465, 7.486, 23.256], [0.154, 2.581, 16.324], [5.267, 3.346, 16.953], [8.996, 4.357, 19.466], [9.511, 2.215, 19.528], [2.604, 4.215, 19.356], [4.213, 3.984, 23.254], [8.214, 0.487, 21.671], [4.202, 9.142, 19.383], [8.17, 2.239, 23.631], [8.215, 7.486, 21.672], [3.823, 1.912, 16.836], [3.128, 3.18, 15.114], [6.801, 2.237, 22.156], [7.697, 3.931, 18.132], [4.56, 10.464, 16.918], [5.132, 1.713, 14.42], [2.964, 0.487, 21.667], [5.686, 0.487, 21.864], [9.466, 0.485, 23.254], [0.435, 0.487, 21.86], [1.549, 5.738, 22.15], [2.711, 7.709, 19.478], [5.36, 2.236, 23.68], [6.802, 9.236, 22.153], [3.131, 0.447, 19.61], [5.688, 7.486, 21.863], [9.464, 3.986, 23.257], [8.169, 9.239, 23.629], [8.004, 7.459, 19.582], [2.961, 3.987, 21.669], [0.111, 5.737, 23.678], [0.393, 4.142, 18.515], [10.258, 8.408, 17.325], [4.579, 1.9, 11.212], [10.224, 5.792, 11.9], [2.744, 5.63, 17.578], [0.906, 9.599, 15.642], [4.682, 7.93, 16.679], [1.339, 1.162, 12.281], [7.777, 1.374, 14.468], [0.237, 2.134, 13.589], [4.774, 5.673, 16.604], [9.242, 4.446, 14.656], [9.764, 0.768, 15.228], [0.681, 8.36, 14.012], [8.513, 0.254, 11.625], [1.174, 4.712, 16.145], [7.399, 7.815, 15.774], [2.109, 6.735, 12.558], [2.417, 3.124, 17.61], [3.386, 5.872, 14.826]]}, "structure_after_r2SCAN": {"cell_angstrom": [10.5, 10.5, 29.0], "elements": "O O O O O O O O O Si O O Si Si O Si Si Si O O O O O O O Si O O O O O Si O O O O O O O O O O Si Si Si O Si O O O Si O O O Si Si O O Si Si Si O Si O Si Si O O Si O Si Si O Hf O O O O O O O Hf Hf O O O Hf Hf O Hf O O O Hf Hf O Hf O O O Hf O O O O O O Hf O O O O Hf O O Hf O Hf Hf O O O O Hf O Hf O O O O O Hf O Hf Hf O Hf Hf O Hf O Hf O O O Th Mg O O O O Mg O O Th O Th Mg O Th Mg O O O", "tags": "10010001001010111010110111011000110111100011001000000010111011111011000022212112122111212112221111111212121121222111112212211211122222122122212211111111111111111111", "positions_angstrom": [[4.84, 7.344, 12.96], [7.977, 2.748, 6.947], [0.426, 9.484, 7.529], [2.633, 9.247, 9.117], [2.584, 2.646, 5.819], [4.185, 0.449, 6.28], [9.515, 9.741, 5.342], [1.724, 5.794, 10.029], [2.039, 4.202, 7.846], [7.746, 1.691, 8.142], [0.363, 10.039, 12.576], [6.371, 1.012, 7.685], [2.363, 0.374, 9.352], [0.568, 9.525, 5.903], [7.089, 6.219, 15.214], [5.205, 4.789, 9.69], [1.364, 5.788, 11.59], [9.56, 9.828, 8.317], [8.816, 3.08, 11.545], [1.297, 8.131, 5.405], [8.505, 6.256, 10.143], [4.01, 0.429, 9.957], [8.597, 4.931, 5.705], [9.373, 8.207, 12.147], [7.428, 1.967, 9.706], [3.481, 2.116, 13.978], [0.085, 3.268, 6.317], [8.077, 5.72, 12.757], [5.45, 5.791, 10.966], [8.351, 9.051, 7.561], [9.152, 0.88, 8.147], [5.559, 10.349, 6.938], [9.636, 6.617, 18.542], [2.864, 8.591, 14.215], [2.138, 6.81, 7.581], [1.292, 0.895, 10.348], [9.766, 9.405, 9.878], [6.71, 3.945, 13.986], [1.495, 4.369, 12.361], [9.245, 4.48, 8.289], [2.243, 1.184, 7.972], [7.773, 6.522, 7.656], [8.55, 6.854, 11.648], [5.567, 7.288, 11.497], [9.147, 3.828, 6.781], [1.614, 5.299, 5.522], [6.573, 2.345, 13.779], [8.038, 7.598, 5.32], [1.598, 0.23, 5.57], [6.657, 4.666, 8.916], [1.607, 3.85, 6.327], [4.051, 5.562, 8.839], [10.165, 6.702, 6.685], [6.602, 9.758, 5.798], [7.904, 1.815, 11.224], [1.216, 6.734, 6.246], [3.201, 1.83, 12.452], [7.09, 7.734, 11.644], [4.228, 9.334, 9.449], [2.69, 1.112, 6.402], [7.784, 5.139, 14.238], [2.938, 0.952, 14.982], [9.682, 9.68, 11.492], [4.758, 8.364, 10.585], [3.356, 7.193, 13.572], [8.066, 5.465, 8.837], [4.666, 3.399, 10.133], [6.5, 1.939, 12.142], [8.619, 6.443, 6.284], [5.19, 9.317, 8.17], [2.451, 5.576, 8.594], [8.099, 9.102, 5.949], [5.938, 4.27, 21.656], [4.468, 7.77, 23.043], [3.172, 2.523, 23.418], [2.07, 6.198, 19.855], [5.615, 9.52, 23.469], [7.444, 5.91, 19.864], [4.706, 1.926, 18.635], [8.467, 4.272, 21.466], [7.175, 2.355, 19.885], [7.054, 6.02, 21.947], [1.804, 2.523, 21.943], [2.394, 0.791, 17.624], [2.118, 2.463, 19.777], [7.325, 8.114, 17.525], [1.805, 9.522, 21.941], [10.021, 4.0, 12.76], [0.366, 2.52, 23.47], [6.019, 9.65, 17.88], [7.272, 0.661, 17.708], [3.173, 9.525, 23.416], [3.171, 6.026, 23.417], [4.468, 0.77, 23.046], [0.774, 2.246, 18.009], [2.196, 8.463, 17.456], [6.171, 3.458, 18.595], [4.788, 4.902, 18.887], [9.507, 9.31, 19.138], [10.025, 0.659, 17.492], [8.594, 0.724, 19.188], [3.218, 7.772, 21.459], [1.943, 9.559, 19.856], [5.613, 6.019, 23.468], [7.04, 9.534, 19.784], [8.422, 6.023, 23.422], [8.947, 9.197, 15.39], [3.061, 9.598, 15.984], [0.688, 4.273, 21.657], [0.511, 6.936, 15.424], [0.689, 7.772, 21.656], [0.366, 9.522, 23.469], [9.719, 7.772, 23.049], [0.349, 2.789, 16.131], [5.443, 3.545, 16.657], [9.178, 4.604, 19.239], [9.73, 2.487, 19.336], [2.8, 4.48, 19.122], [4.467, 4.269, 23.047], [8.468, 0.772, 21.464], [4.399, 9.383, 19.126], [8.424, 2.524, 23.423], [8.469, 7.771, 21.464], [4.011, 2.107, 16.574], [3.127, 3.41, 14.875], [7.055, 2.522, 21.948], [7.908, 4.158, 17.877], [4.734, 10.662, 16.61], [5.104, 1.932, 14.313], [3.218, 0.772, 21.46], [5.94, 0.772, 21.656], [9.72, 0.77, 23.047], [0.689, 0.772, 21.652], [1.803, 6.023, 21.943], [2.909, 7.978, 19.267], [5.614, 2.521, 23.473], [7.056, 9.521, 21.946], [3.319, 0.697, 19.401], [5.942, 7.771, 21.655], [9.718, 4.271, 23.05], [8.424, 9.524, 23.421], [8.186, 7.739, 19.379], [3.215, 4.272, 21.462], [0.365, 6.022, 23.471], [0.603, 4.393, 18.309], [10.378, 8.542, 17.097], [4.648, 1.879, 11.113], [10.261, 5.969, 11.84], [2.908, 5.856, 17.414], [0.991, 9.801, 15.494], [4.919, 8.139, 16.429], [1.339, 1.229, 12.182], [7.769, 1.562, 14.444], [0.207, 2.253, 13.407], [4.922, 5.871, 16.42], [9.274, 4.54, 14.59], [9.815, 0.961, 15.126], [0.72, 8.483, 13.918], [8.567, 0.386, 11.612], [1.342, 4.904, 15.929], [7.386, 8.098, 15.546], [2.177, 6.938, 12.444], [2.636, 3.337, 17.404], [3.392, 6.057, 14.723]]}, "run_times": ["melt and quench of 2 cells with the learned potential PET-MAD, 64 runs (164 atoms): 2,047 to 6,307 s each on 4 vCPUs (AMD EPYC, Intel Xeon).", "r²SCAN relaxation, 128 runs (164 atoms): 174 to 1,179 s each on 16 vCPUs (AMD EPYC, Intel Xeon).", "HSE06 single point, 4 runs (164 atoms): 700 to 747 s each on 16 vCPUs (AMD EPYC)."]}